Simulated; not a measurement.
{"material": "amorphous SiO₂/largely crystalline HfO₂ with an oxide layer of 75% Mo and 25% Gd", "family": "dipole layers between amorphous silica and largely crystalline hafnia", "design": {"dopant": "Mo", "codopant": "Gd", "share": 25}, "added_cations_1e14_per_cm2": {"Gd": 1.81, "Mo": 5.44}, "method": "Learned potentials made this structure. NEP89 quenched the two films, and PET-MAD relaxed them, and then, with every mass set to 25 u, melted the middle of the stack at 5000 K, held it at 3200 K for 4.5 ps, cooled it to 1400 K in 9 ps and then to 100 K, and relaxed it. r²SCAN in VASP at 420 eV (PAW, Γ point, dipole correction) then relaxed it for up to 12 steps, towards 0.12 eV/Å. Atoms tagged 0 stayed where the potentials put them, and those tagged 2 moved as one body. A threshold shift is the vacuum step of a blank, which is the same stack with a layer of HfO₂, less this stack's. The learned potential is poor for open 4f shells, so it melted Y in place of Gd, and only the DFT relaxation tells the two apart. There Gd is trivalent, with its 4f electrons held in the core, so their levels are left out of the gap. Our DFT code has no PAW file of Eu, Gd or Yb with 4f in the core, so VASP calculated these cells. The undoped ones are our DFT code's.", "check_against_measurements": "This method missed its check: for six elements, differences between mean shifts were 0.32 V off, where 0.25 was allowed and predicting no change gives 0.44. That supports a large change's direction, and not its size. The other quantities are unchecked. Measured with Gd alone, in other stacks: about −0.35 V from a cap of unknown dose, though +0.11 V without the gate's silicon overlayer (Caraveo-Frescas et al., Applied Physics Letters, 2012). No measured shift was compared for Mo.", "limits": "There is no silicon channel, gate metal or fixed charge, and the layer was put at the interface by hand. The potentials have no explicit long-range electrostatics. PET-MAD's energies favour large dipoles more than r²SCAN's do, so it probably exaggerates differences between layers. The slab's free faces can set its gap. The melt's height is fixed by an assumed volume for each oxide, which the added thickness mostly repeats.", "note": "This is one small glass. Its step scatters from glass to glass by 0.6 to 1.2 V, depending on the layer, so only the mean of many is a prediction. A state's shares are of its weight inside VASP's PAW spheres, and another division would give other shares.", "zero_of_the_shifts": "The blank only adds HfO₂ to HfO₂, which should shift nothing, yet its vacuum step lies 0.26 ± 0.05 V from that of the stack with no layer, for an unknown cause. So the zero of these shifts is unsure by about that much, and those from the blank were mostly more negative than the measured ones.", "threshold_shift_of_all_cells_V": {"mean": -0.372, "standard_error": 0.076, "cells": 127, "mean_from_the_stack_with_no_layer": -0.111}, "r2SCAN": {"vacuum_step_hafnia_less_silica_eV": -1.425, "slab_gap_eV": 2.748, "highest_filled_state_shares": {"O": 0.92, "Si": 0.0, "Hf": 0.07, "Mo": 0.01, "Gd": 0.0}, "lowest_empty_state_shares": {"O": 0.21, "Si": 0.0, "Hf": 0.05, "Mo": 0.73, "Gd": 0.01}, "threshold_shift_V": -0.366, "largest_force_left_eV_per_angstrom": 0.314, "dopants": {"Gd": {"effective_coordination_number": 5.57, "oxygen_bond_angstrom": 2.303, "share_of_its_oxygens_on_Si": 0.08, "share_of_its_oxygens_on_Hf": 0.42}, "Mo": {"effective_coordination_number": 4.01, "oxygen_bond_angstrom": 1.788, "share_of_its_oxygens_on_Si": 0.04, "share_of_its_oxygens_on_Hf": 0.52}}, "Si_O_Si_bridges": 47, "oxygens_on_one_Si": 2, "O_O_bonds": 0}, "structure_from_the_learned_potentials": {"cell_angstrom": [10.5, 10.5, 31.0], "elements": "O O Si O Si O Si O O O O Si O Si O O Si O O O O O O Si O O O O Si O O O Si Si Si O O Si O O Si O Si O O Si Si O O Si O Si Si O Si Si O O O O O O O O O O O Si O O Si Si Hf O O Hf O Hf Hf O O O O O O Hf O Hf O O O O O Hf Hf O Hf Hf O O Hf Hf O O Hf Hf Hf O O Hf O Hf O O O O O O Hf Hf O O O Hf O Hf O O O O O O O O O O O O Hf O O O Hf Hf O O Mo Mo O O O O Mo O Mo O O Gd O O O O Mo O O O O O O O Gd Mo O", "tags": "11100011000100101010111111001111011110100100110001010000101110011011010122222211221222221121222212211121121121211122221212121121112111112112112111111111111111111111111111111", "positions_angstrom": [[7.067, 2.742, 10.665], [3.009, 5.465, 10.127], [1.587, 5.904, 10.781], [10.055, 2.446, 9.258], [4.059, 4.326, 6.308], [10.076, 6.903, 8.1], [3.428, 6.436, 12.9], [8.053, 1.525, 12.714], [9.13, 8.247, 6.221], [6.52, 6.773, 8.063], [8.006, 0.011, 6.153], [4.4, 8.802, 11.008], [5.602, 4.932, 6.242], [1.937, 6.441, 6.0], [1.218, 7.324, 10.062], [5.473, 0.71, 6.891], [6.287, 5.472, 12.184], [7.048, 4.171, 8.295], [6.969, 6.926, 12.498], [9.766, 10.467, 8.006], [8.938, 0.397, 10.451], [5.567, 8.05, 10.19], [3.529, 9.485, 9.792], [3.027, 0.534, 9.634], [4.83, 3.591, 9.712], [9.51, 7.272, 12.628], [3.003, 5.303, 5.462], [2.064, 6.485, 7.625], [8.908, 0.301, 12.046], [6.756, 9.557, 15.728], [2.114, 3.144, 9.517], [4.714, 5.493, 12.516], [3.913, 1.186, 6.735], [8.144, 7.849, 11.842], [6.402, 3.917, 9.762], [0.449, 5.875, 14.912], [1.936, 5.956, 12.349], [9.46, 9.825, 6.516], [6.572, 5.297, 10.591], [7.665, 1.368, 8.348], [1.809, 9.397, 6.258], [8.066, 7.837, 10.198], [6.841, 5.403, 7.24], [6.835, 9.361, 8.267], [8.158, 9.394, 12.402], [0.642, 3.227, 10.193], [6.793, 7.977, 9.122], [0.389, 10.054, 5.732], [3.007, 0.001, 6.025], [4.261, 0.976, 12.131], [3.948, 2.685, 6.016], [3.38, 4.136, 9.314], [1.074, 7.456, 8.461], [0.328, 6.162, 5.695], [9.141, 1.09, 9.022], [9.542, 6.713, 6.573], [2.695, 0.968, 12.737], [3.537, 4.511, 7.789], [4.006, 1.391, 10.589], [5.395, 1.99, 12.682], [0.399, 4.826, 10.427], [3.166, 1.264, 8.18], [1.465, 8.93, 7.82], [0.729, 2.564, 11.678], [4.896, 9.979, 12.038], [2.218, 7.992, 5.496], [10.481, 0.267, 12.56], [6.866, 2.582, 12.29], [8.254, 5.712, 6.46], [1.552, 0.512, 10.361], [6.946, 0.243, 7.397], [1.276, 1.042, 11.898], [9.792, 8.867, 25.1], [2.788, 2.37, 23.532], [8.037, 4.774, 25.527], [8.041, 0.959, 24.012], [9.786, 2.372, 23.529], [4.539, 0.959, 24.015], [1.192, 5.118, 20.182], [2.621, 0.358, 16.678], [2.789, 7.617, 23.515], [1.04, 10.011, 25.533], [8.781, 9.345, 18.046], [8.043, 10.016, 25.533], [9.79, 5.09, 23.713], [6.291, 8.868, 25.105], [6.289, 10.344, 23.723], [1.042, 6.205, 23.995], [2.763, 0.824, 20.092], [8.059, 6.921, 21.751], [4.537, 10.015, 25.538], [1.084, 6.399, 21.846], [9.795, 7.618, 23.513], [2.791, 3.623, 25.113], [6.29, 3.626, 25.108], [8.038, 2.33, 25.484], [2.641, 2.37, 21.418], [9.788, 3.624, 25.111], [9.792, 10.344, 23.717], [9.283, 6.197, 17.245], [4.695, 10.415, 20.168], [10.227, 7.949, 17.827], [4.541, 2.328, 25.489], [5.466, 3.957, 20.245], [6.178, 7.627, 21.371], [1.04, 0.958, 24.011], [9.619, 2.695, 21.401], [2.85, 6.373, 19.856], [1.04, 7.569, 25.471], [9.941, 7.716, 21.404], [1.04, 4.768, 25.529], [2.767, 9.054, 17.672], [0.935, 3.667, 21.585], [4.537, 1.462, 21.828], [6.29, 5.091, 23.707], [8.043, 7.575, 25.466], [6.285, 2.37, 23.528], [2.792, 5.088, 23.715], [2.942, 7.812, 21.351], [8.041, 6.208, 23.993], [4.836, 10.301, 17.965], [4.542, 4.772, 25.529], [4.555, 9.05, 21.719], [2.79, 8.866, 25.103], [0.964, 1.209, 21.901], [8.024, 0.067, 19.654], [1.036, 2.325, 25.486], [4.529, 6.414, 21.885], [3.43, 8.82, 19.525], [9.715, 8.387, 15.616], [6.292, 7.621, 23.514], [1.261, 8.949, 21.374], [7.987, 3.756, 21.557], [8.207, 6.079, 14.802], [7.819, 1.133, 17.837], [4.165, 5.079, 17.844], [4.544, 7.574, 25.466], [10.391, 6.93, 19.594], [6.444, 2.547, 21.441], [2.79, 10.342, 23.719], [8.011, 1.17, 21.844], [9.83, 4.138, 19.682], [4.54, 6.207, 23.994], [0.773, 0.05, 20.188], [2.164, 3.236, 15.934], [6.574, 9.223, 20.203], [1.474, 1.755, 16.634], [4.446, 5.265, 19.542], [9.937, 3.428, 16.606], [6.282, 1.257, 19.895], [6.937, 4.115, 12.876], [5.355, 2.592, 17.195], [9.621, 6.916, 14.487], [1.138, 2.007, 18.306], [9.726, 4.564, 17.855], [4.019, 8.612, 16.045], [5.659, 6.593, 19.628], [8.691, 10.486, 16.106], [1.646, 7.492, 17.098], [9.688, 1.34, 19.878], [4.686, 0.72, 15.003], [7.544, 2.189, 15.478], [5.102, 10.039, 16.137], [2.959, 3.963, 20.203], [0.095, 1.004, 15.77], [3.312, 6.412, 14.481], [9.434, 9.454, 20.652], [3.632, 7.801, 12.009], [0.928, 9.559, 18.424], [1.053, 4.972, 18.05], [2.403, 5.52, 16.155], [7.043, 2.627, 17.091], [7.744, 4.095, 17.918]]}, "structure_after_r2SCAN": {"cell_angstrom": [10.5, 10.5, 31.0], "elements": "O O Si O Si O Si O O O O Si O Si O O Si O O O O O O Si O O O O Si O O O Si Si Si O O Si O O Si O Si O O Si Si O O Si O Si Si O Si Si O O O O O O O O O O O Si O O Si Si Hf O O Hf O Hf Hf O O O O O O Hf O Hf O O O O O Hf Hf O Hf Hf O O Hf Hf O O Hf Hf Hf O O Hf O Hf O O O O O O Hf Hf O O O Hf O Hf O O O O O O O O O O O O Hf O O O Hf Hf O O Mo Mo O O O O Mo O Mo O O Gd O O O O Mo O O O O O O O Gd Mo O", "tags": "11100011000100101010111111001111011110100100110001010000101110011011010122222211221222221121222212211121121121211122221212121121112111112112112111111111111111111111111111111", "positions_angstrom": [[7.079, 2.761, 10.677], [3.008, 5.455, 10.134], [1.587, 5.906, 10.787], [10.055, 2.446, 9.258], [4.059, 4.326, 6.308], [10.076, 6.903, 8.1], [3.408, 6.503, 12.889], [8.065, 1.542, 12.726], [9.13, 8.247, 6.221], [6.52, 6.773, 8.063], [8.006, 0.011, 6.153], [4.4, 8.826, 10.982], [5.602, 4.932, 6.242], [1.937, 6.441, 6.0], [1.222, 7.323, 10.061], [5.473, 0.71, 6.891], [6.256, 5.502, 12.18], [7.048, 4.171, 8.295], [6.933, 6.965, 12.458], [9.766, 10.467, 8.006], [8.934, 0.407, 10.448], [5.57, 8.072, 10.182], [3.545, 9.513, 9.765], [3.021, 0.551, 9.634], [4.829, 3.57, 9.7], [9.476, 7.33, 12.606], [3.003, 5.303, 5.462], [2.064, 6.485, 7.625], [8.901, 0.312, 12.036], [6.539, 9.692, 15.691], [2.113, 3.141, 9.514], [4.696, 5.534, 12.569], [3.913, 1.186, 6.735], [8.115, 7.881, 11.815], [6.395, 3.92, 9.76], [0.383, 6.089, 14.868], [1.938, 5.958, 12.354], [9.46, 9.825, 6.516], [6.517, 5.308, 10.586], [7.665, 1.368, 8.348], [1.809, 9.397, 6.258], [8.076, 7.846, 10.178], [6.841, 5.403, 7.24], [6.835, 9.361, 8.267], [8.104, 9.429, 12.386], [0.641, 3.232, 10.192], [6.793, 7.977, 9.122], [0.389, 10.054, 5.732], [3.007, 0.001, 6.025], [4.253, 0.991, 12.147], [3.948, 2.685, 6.016], [3.382, 4.132, 9.314], [1.074, 7.456, 8.461], [0.328, 6.162, 5.695], [9.141, 1.09, 9.022], [9.542, 6.713, 6.573], [2.68, 0.966, 12.732], [3.537, 4.511, 7.789], [3.99, 1.405, 10.603], [5.405, 1.999, 12.675], [0.4, 4.827, 10.435], [3.166, 1.264, 8.18], [1.465, 8.93, 7.82], [0.725, 2.557, 11.673], [4.883, 9.992, 12.033], [2.218, 7.992, 5.496], [10.467, 0.258, 12.555], [6.871, 2.609, 12.302], [8.254, 5.712, 6.46], [1.545, 0.51, 10.356], [6.946, 0.243, 7.397], [1.264, 1.035, 11.894], [9.51, 9.356, 25.006], [2.507, 2.858, 23.437], [7.756, 5.262, 25.432], [7.759, 1.448, 23.917], [9.505, 2.86, 23.434], [4.258, 1.448, 23.92], [0.929, 5.564, 20.15], [2.429, 0.679, 16.697], [2.507, 8.106, 23.42], [0.758, 10.5, 25.438], [8.557, 9.739, 17.909], [7.762, 10.504, 25.438], [9.509, 5.579, 23.618], [6.009, 9.357, 25.01], [6.007, 10.833, 23.628], [0.76, 6.694, 23.9], [2.519, 1.224, 20.07], [7.785, 7.411, 21.685], [4.255, 10.504, 25.443], [0.795, 6.874, 21.777], [9.514, 8.107, 23.418], [2.509, 4.112, 25.018], [6.008, 4.115, 25.013], [7.756, 2.818, 25.389], [2.363, 2.797, 21.336], [9.507, 4.113, 25.016], [9.51, 10.833, 23.622], [9.174, 6.501, 17.103], [4.446, 10.856, 20.106], [9.972, 8.295, 17.743], [4.26, 2.816, 25.394], [5.234, 4.395, 20.196], [5.914, 8.095, 21.296], [0.758, 1.447, 23.916], [9.322, 3.13, 21.317], [2.575, 6.821, 19.806], [0.758, 8.058, 25.376], [9.671, 8.196, 21.31], [0.759, 5.256, 25.434], [2.484, 9.361, 17.649], [0.655, 4.084, 21.492], [4.276, 1.934, 21.747], [6.008, 5.58, 23.612], [7.761, 8.064, 25.371], [6.004, 2.859, 23.433], [2.51, 5.577, 23.62], [2.661, 8.29, 21.274], [7.759, 6.697, 23.898], [4.694, 10.679, 17.919], [4.26, 5.261, 25.434], [4.291, 9.511, 21.649], [2.508, 9.355, 25.008], [0.662, 1.647, 21.785], [7.739, 0.452, 19.464], [0.754, 2.813, 25.39], [4.251, 6.885, 21.8], [3.206, 9.251, 19.473], [9.504, 8.639, 15.522], [6.01, 8.11, 23.419], [0.976, 9.401, 21.224], [7.706, 4.203, 21.456], [8.123, 6.159, 14.754], [7.417, 1.448, 17.636], [3.96, 5.493, 17.851], [4.262, 8.063, 25.371], [10.09, 7.329, 19.528], [6.186, 2.969, 21.367], [2.508, 10.831, 23.624], [7.745, 1.649, 21.816], [9.547, 4.562, 19.633], [4.259, 6.696, 23.899], [0.462, 0.528, 20.05], [1.995, 3.506, 16.048], [6.321, 9.66, 20.137], [1.232, 2.043, 16.677], [4.21, 5.718, 19.548], [9.846, 3.674, 16.602], [6.042, 1.682, 19.819], [6.924, 4.151, 12.866], [5.141, 3.124, 16.826], [9.507, 7.078, 14.483], [0.886, 2.192, 18.386], [9.55, 4.872, 17.797], [3.784, 8.826, 16.133], [5.42, 7.061, 19.574], [8.434, 10.808, 15.89], [1.378, 7.808, 17.078], [9.31, 1.772, 19.78], [4.5, 0.883, 14.954], [7.427, 2.519, 15.268], [4.918, 10.238, 16.138], [2.718, 4.425, 20.213], [-0.063, 1.265, 15.715], [3.287, 6.658, 14.462], [9.155, 9.895, 20.503], [3.603, 7.819, 11.939], [0.671, 9.879, 18.384], [0.868, 5.284, 18.071], [2.301, 5.839, 16.153], [6.829, 2.998, 16.845], [7.573, 4.405, 17.743]]}, "run_times": ["melt and quench of 2 cells with the learned potential PET-MAD, 64 runs (173 atoms): 2,677 to 6,083 s each on 4 vCPUs (AMD EPYC, Intel Xeon).", "r²SCAN relaxation in VASP, 128 runs (173 atoms): 1,698 to 10,120 s each on 16 vCPUs (AMD EPYC, Intel Xeon).", "HSE06 single point in VASP, 4 runs (173 atoms): 1,449 to 2,208 s each on 16 vCPUs (AMD EPYC, Intel Xeon)."]}